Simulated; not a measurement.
{"formula": "Be2Si2As3P", "space_group": "C2", "property": "point defect", "of": {"defect": "Mn on Be's site"}, "method": {"name": "r²SCAN supercell at one k-point, searched from several starting structures in PBEsol, corrected for its size, and set against HSE06's band edges", "program": "VASP 6.6.1, with our DFT code for the band edges and the permittivity, and pydefect 0.10.1 for the correction", "known_error": "Twenty-nine levels of Ti to Cu, nearly all in tetrahedral semiconductors, were 0.2 eV from measured ones on average, but both in gaps of over 3.5 eV were 0.8 too high; formation energies were 0.5 eV off for Schottky and Frenkel pairs, nearly all in halides, and a like calculation of neutral oxygen vacancies was 0.8 eV off."}, "notes": ["Charges from +3 to −3 were calculated, in a supercell of 48 atoms whose images lie 9.9 Å apart. There, at one mean-value k-point, away from Γ, VASP relaxed 38 defect structures with PBEsol, and then, with r²SCAN, the best at each charge that the defect held. A relaxation stops, often at its first step in the second functional, once it is predicted to gain under 4 meV more in the first or 8 meV in the second, and that gain is counted. One that runs out of steps may have up to 50 meV left. The size correction (after Kumagai and Oba) uses a static permittivity of 10.3 to 10.7 by axis.", "The remaining notes are on the crystal's structure and ground state.", "The gap in r²SCAN is typically 20 to 30% too narrow, by our tests."], "caution": "Some of these results are doubtful; see the notes after them.", "structure": {"cell": {"a": 11.766, "b": 5.283, "c": 5.275, "beta": 116.52}, "sites": [["Be", "4c", 0.1219, 0, 0.8638], ["Si", "4c", 0.1232, 0.5138, 0.379], ["As", "2a", 0, 0.2419, 0], ["As", "4c", 0.25, 0.2577, 0.7682], ["P", "2b", 0, 0.7697, 0.5]], "relaxed_in": "r²SCAN", "starting_structure": "a calculated one from the Open Quantum Materials Database"}, "values": {"host_band_gap_eV": 1.6, "stable_charges": [0], "further_charges_may_be_stable": true, "transition_levels": [], "formation_energy_with_fermi_level_at_valence_band_top_eV": {"+2": 1.21, "+1": 0.68, "0": 0.66, "-1": 2.69}, "formation_energy_with_fermi_level_in_mid_gap_eV": 0.66, "growth_for_these_energies": {"favours_the_defect": "most", "chemical_potentials_from_elements_at_0_K_eV": {"Mn": -0.67, "Be": -0.71}, "in_equilibrium_with": ["solid BeSiAs₂ from the Materials Project", "solid MnAs from the Materials Project", "solid SiAs (structure by analogy)"]}, "unpaired_electrons": {"0": 5}}, "ground_state": {"method": "r²SCAN", "program": "our DFT code", "energy_above_hull_meV_per_atom": 4, "magnetic_order": "none"}, "notes_on_the_results": {"notes": ["Aligned by the mean electrostatic potential, HSE06's valence-band top lies 0.26 eV below r²SCAN's, and its conduction-band bottom 0.09 eV above r²SCAN's, whose gap is 1.25 eV with the supercell's settings. Unless it is said below, a deep level stays put while those edges move, so its depth changes by that edge's shift.", "The defect is neutral at every Fermi level, with no level in the gap. No positive state was found to be stable in the gap (though the crossing (+1/0) lies only 0.01 eV inside the valence band). No negative state was found to be stable in the gap (though the crossing (0/−1) lies only 0.42 eV inside the conduction band).", "At a charge of 0, with five unpaired electrons and 95% of the atoms' spin on one Mn, it has 1 P at 2.36 Å and 3 As at 2.45 Å, where Be had 1 P at 2.18 Å and 3 As at 2.25 Å.", "These energies put the crystal 4 meV per atom above its competing phases of other formulas, which is within the functional's error, so it is taken as level with them, which narrows the chemical potentials' range or fixes them.", "Where Mn has a partly filled d or f shell, its levels are less sure, since r²SCAN misplaces such a shell. At a charge of +1 the defect misses being stable only because an empty level with a wide orbital is taken to move with the valence-band top. If that level is really the defect's own, the defect may turn positive in the gap after all.", "With the Fermi level at the valence-band top, the formation energy is 2.14 eV at a charge of +3, 5.21 eV at −2 and 8.05 eV at −3. By these runs those charges are never stable, and in a larger cell the defect may not keep them.", "Elemental Mn is taken as antiferromagnetic, body-centred cubic δ-Mn. That came out below α-Mn, the real form at room temperature, in the collinear magnetic orders that we calculated.", "At a charge of +2 and +1, where it isn't stable, the last carriers may be the band's own, which only so small a cell holds near the defect. Only the nearest neighbours are listed, so longer bonds may be left out."]}, "run_times": {"this_property": ["Our DFT code, r²SCAN single point (8 atoms, 60 k-points): 9 s on 4 vCPUs (AMD EPYC).", "Our DFT code, HSE06 single point with band energies, 2 runs (8 atoms, 5×5×5 k-mesh, bands at 1 k-point): 63 to 67 s each on 16 vCPUs (AMD EPYC).", "Our DFT code, r²SCAN single point with band energies (8 atoms, 128 k-points, bands at 4 k-points): 13 s on 4 vCPUs (AMD EPYC).", "Our DFT code, r²SCAN DFPT Γ-point phonons, permittivity and Born charges with their ground state (8 atoms, 147 k-points, 9×9×9 k-mesh for the density and further k-points of its own for the field's response): 96 s on 16 vCPUs (AMD EPYC).", "pydefect, finite-size charge corrections, 43 runs: 2 to 4 s each on 4 vCPUs, summing to 99 s.", "Its runs, timed or not, include those on the perfect crystal, and any on an element, but not those behind its hull of competing phases."]}}